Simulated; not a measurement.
{"material": "amorphous In₄₄Sn₂₉Zn₂₁W₆ oxide", "family": "amorphous oxide semiconductors", "design": {"base": "In", "second": "Zn", "second_percent": 21, "third": "Sn", "third_percent": 29, "fourth": "W", "fourth_percent": 6}, "nominal_atomic_percent": {"In": 16.73, "O": 61.98, "Sn": 11.03, "W": 2.28, "Zn": 7.98}, "method": "One cell of this glass, which learned potentials quenched from the melt and DFT then relaxed. One cell's values scatter about the glass's. Springs kept the hot anions from pairing. So fast a quench leaves more disorder than a real glass has, and the composition may really crystallise or unmix. VASP then calculated the cells in r²SCAN+rVV10 at one k-point, without spin. A cell counts as relaxed if no force is over 0.15 eV/Å. A learned potential proposes how the ions follow a strain or a field, and directions in which it slides are pinned. That can leave one cell's modulus a fifth too high. The moduli are Voigt's averages, an upper bound. Neighbours are counted within 1.32 times the cation's usual distance to its three nearest anions, and their means are over the cations. The mean bond length averages each kind of bond's median. The formation energy is from the elements' crystals and molecules, whose runs had their own cutoff and k-meshes, with no correction. The electrons' responses are plain r²SCAN's. The spectrum is of independent electrons on a finer mesh, with the empty bands raised by HSE06's shift. Tauc's line is fitted where α is 30,000 to 200,000 per cm, and no gap is given where it ends well below the cells' lowest transitions. The index is at 633 nm, from ε∞ in a finite field, with that spectrum's dispersion.", "check_against_measurements": {"summary": "Against measurements on dense films and bulk glasses of oxides and oxynitrides, this method's mean error, and its root-mean-square error in a change, were: density 1% low and 5% (45 cases); Young's modulus 18% low and 21% (29 cases); index 1% high and 3% (34 cases); dielectric constant κ 3% low and 37% (76 cases); Tauc gap 13% low and 23% (31 cases, and 1 with no value). Over amorphous materials of all sorts, they were 1% high and 2% for 50 bond lengths, and 1% high and 13% for 53 coordination numbers. No formation energy or thermal conductivity was compared.", "properties": {"density": {"bar": "met", "least_change_taken_as_resolved": "12%"}, "Young's modulus": {"bar": "missed, with an error in a change of 21% (23% among films), against a bar of 11% and 64% for predicting no change", "least_change_taken_as_resolved": "26%"}, "refractive index": {"bar": "missed, with an error in a change of 4.1% among films, against a bar of 3.5% and 19% for predicting no change", "least_change_taken_as_resolved": "7%"}, "dielectric constant κ": {"bar": "missed, with an error in a change of 37% (45% among films), against a bar of 15% and 90% for predicting no change", "least_change_taken_as_resolved": "57%"}, "mean bond length": {"bar": "missed, with an error in a change of 2.7% among films, against a bar of 2% and 22% for predicting no change", "least_change_taken_as_resolved": "4%"}, "mean coordination number": {"bar": "missed, with an error in a change of 13% (15% among films), against a bar of 10% and 69% for predicting no change", "least_change_taken_as_resolved": "17%"}}}, "atoms_in_the_cell": {"In": 16, "O": 63, "Sn": 11, "W": 3, "Zn": 8}, "density_g_per_cm3": 6.789, "youngs_modulus_gpa": 98.778, "mean_coordination": 5.553, "mean_bond_length_angstrom": 2.082, "formation_energy_ev_per_atom": -1.788, "bulk_modulus_gpa": 103.442, "shear_modulus_gpa": 36.834, "failures": [], "structure_from_the_learned_potential": {"cubic_cell_side_angstrom": 10.888, "positions_angstrom": {"In": [[3.493, 1.281, 0.728], [8.604, 2.572, 7.508], [0.757, 7.902, 7.322], [9.601, 8.464, 4.364], [10.292, 2.319, 4.659], [9.043, 5.383, 2.687], [1.334, 0.147, 2.718], [8.409, 3.479, 10.818], [2.807, 3.925, 8.348], [9.006, 0.611, 1.801], [2.897, 4.794, 0.318], [8.943, 5.583, 6.742], [5.527, 3.706, 5.936], [6.53, 5.912, 8.802], [2.606, 6.915, 2.538], [3.058, 3.445, 3.365]], "O": [[4.961, 3.776, 2.07], [4.804, 0.761, 9.789], [6.419, 4.304, 10.289], [2.01, 2.153, 2.038], [0.762, 4.295, 7.799], [7.492, 1.117, 3.533], [1.082, 3.673, 10.444], [6.686, 3.471, 4.109], [1.981, 6.17, 4.458], [7.474, 1.923, 9.247], [8.985, 4.407, 8.742], [10.469, 9.191, 6.169], [6.951, 6.748, 0.158], [4.888, 5.481, 4.556], [8.12, 7.156, 8.011], [6.574, 10.299, 7.294], [4.957, 1.326, 2.481], [3.505, 10.598, 6.909], [3.695, 8.152, 3.804], [9.091, 0.797, 6.102], [7.299, 1.847, 1.108], [5.429, 10.468, 4.763], [9.996, 7.171, 2.717], [3.823, 3.126, 10.416], [1.447, 3.115, 4.911], [2.36, 5.76, 9.456], [9.352, 7.995, 0.368], [4.142, 6.322, 1.099], [2.796, 0.146, 4.206], [8.525, 6.408, 4.759], [6.853, 6.791, 2.744], [10.38, 0.824, 3.32], [1.027, 10.079, 8.17], [0.453, 9.078, 3.213], [7.489, 4.209, 1.842], [9.898, 2.066, 0.531], [9.612, 3.692, 6.034], [3.038, 5.049, 6.538], [10.776, 6.393, 6.132], [1.334, 7.608, 0.989], [10.876, 10.227, 0.931], [2.026, 4.854, 2.166], [10.193, 3.776, 3.122], [6.796, 2.07, 6.458], [6.82, 5.295, 6.596], [5.18, 7.364, 8.954], [9.839, 5.006, 0.447], [8.662, 9.481, 2.339], [10.749, 7.105, 9.007], [1.952, 0.808, 10.282], [3.438, 9.198, 9.655], [0.71, 0.831, 6.02], [10.27, 1.427, 8.398], [4.97, 3.823, 8.009], [7.836, 9.183, 5.165], [7.154, 9.407, 10.321], [5.398, 7.693, 5.992], [2.688, 1.926, 7.765], [9.111, 9.906, 8.294], [5.555, 9.237, 1.64], [2.752, 7.825, 7.021], [4.042, 2.586, 4.997], [3.039, 10.319, 1.68]], "Sn": [[6.558, 6.591, 4.789], [3.59, 6.794, 5.519], [2.979, 0.037, 8.8], [7.341, 8.421, 1.255], [5.944, 5.483, 1.339], [0.007, 5.161, 9.534], [5.554, 2.608, 9.453], [1.119, 4.85, 5.856], [2.73, 1.277, 5.839], [4.381, 10.02, 3.138], [7.182, 0.314, 5.434]], "W": [[10.747, 8.501, 1.476], [6.413, 2.474, 2.643], [10.509, 10.834, 7.273]], "Zn": [[0.376, 1.784, 10.069], [3.29, 7.382, 8.93], [9.085, 8.193, 9.382], [7.339, 10.835, 9.053], [5.231, 8.932, 10.249], [4.944, 9.501, 6.461], [7.723, 8.745, 7.053], [0.368, 3.448, 1.527]]}}, "structure_relaxed_by_dft": {"cubic_cell_side_angstrom": 10.852, "positions_angstrom": {"In": [[3.502, 1.279, 0.74], [8.582, 2.579, 7.476], [0.769, 7.893, 7.336], [9.606, 8.411, 4.352], [10.269, 2.284, 4.639], [9.037, 5.348, 2.649], [1.337, 0.136, 2.695], [8.372, 3.45, 10.777], [2.789, 3.938, 8.312], [8.979, 0.577, 1.769], [2.863, 4.784, 0.325], [8.911, 5.579, 6.716], [5.504, 3.69, 5.921], [6.497, 5.912, 8.784], [2.539, 6.911, 2.529], [3.055, 3.465, 3.368]], "O": [[4.923, 3.744, 2.076], [4.819, 0.75, 9.751], [6.375, 4.301, 10.27], [2.017, 2.143, 2.05], [0.741, 4.312, 7.786], [7.475, 1.1, 3.514], [1.061, 3.686, 10.418], [6.689, 3.455, 4.107], [1.93, 6.174, 4.443], [7.45, 1.937, 9.218], [8.932, 4.41, 8.714], [10.488, 9.187, 6.118], [6.904, 6.723, 0.146], [4.857, 5.443, 4.517], [8.095, 7.129, 7.994], [6.543, 10.266, 7.275], [4.952, 1.285, 2.46], [3.496, 10.567, 6.893], [3.692, 8.113, 3.772], [9.072, 0.795, 6.054], [7.269, 1.832, 1.092], [5.415, 10.399, 4.753], [10.037, 7.105, 2.724], [3.803, 3.118, 10.39], [1.452, 3.116, 4.883], [2.377, 5.762, 9.42], [9.298, 7.89, 0.397], [4.109, 6.308, 1.109], [2.783, 0.124, 4.194], [8.505, 6.371, 4.718], [6.81, 6.775, 2.727], [10.345, 0.789, 3.295], [1.029, 10.063, 8.165], [0.503, 9.022, 3.172], [7.443, 4.185, 1.842], [9.866, 2.048, 0.524], [9.618, 3.7, 6.003], [3.011, 5.035, 6.496], [10.732, 6.414, 6.126], [1.334, 7.569, 0.906], [10.812, 10.177, 0.883], [1.989, 4.847, 2.171], [10.146, 3.727, 3.112], [6.778, 2.061, 6.446], [6.796, 5.282, 6.561], [5.193, 7.411, 8.911], [9.76, 5.001, 0.451], [8.676, 9.407, 2.351], [10.702, 7.109, 9.01], [1.956, 0.824, 10.264], [3.418, 9.187, 9.658], [0.715, 0.861, 6.005], [10.237, 1.451, 8.357], [4.958, 3.841, 7.984], [7.834, 9.136, 5.152], [7.207, 9.371, 10.293], [5.379, 7.644, 5.965], [2.707, 1.943, 7.744], [9.082, 9.883, 8.246], [5.553, 9.222, 1.602], [2.761, 7.82, 6.995], [4.048, 2.554, 4.974], [3.029, 10.26, 1.654]], "Sn": [[6.536, 6.55, 4.765], [3.561, 6.774, 5.482], [2.974, 0.047, 8.779], [7.333, 8.371, 1.263], [5.901, 5.463, 1.33], [10.824, 5.166, 9.515], [5.527, 2.615, 9.422], [1.075, 4.838, 5.83], [2.724, 1.27, 5.819], [4.368, 9.984, 3.123], [7.161, 0.295, 5.414]], "W": [[10.714, 8.451, 1.447], [6.396, 2.468, 2.633], [10.467, 10.794, 7.248]], "Zn": [[0.378, 1.783, 10.022], [3.295, 7.383, 8.927], [9.006, 8.202, 9.384], [7.257, 10.819, 9.041], [5.212, 8.916, 10.288], [4.911, 9.436, 6.471], [7.67, 8.701, 7.037], [0.384, 3.381, 1.541]]}}, "run_times": ["melt and quench on the learned potential PET-MAD-S 1.6 (with VASP's single points, to correct its pressure), 6 runs (97 to 102 atoms): 2,982 to 4,483 s each on 16 vCPUs (AMD EPYC, Intel Xeon).", "r²SCAN+rVV10 relaxation in VASP, 6 runs (97 to 102 atoms): 584 to 5,197 s each on 16 vCPUs (AMD EPYC, Intel Xeon).", "r²SCAN response to a field in VASP, 4 runs (97 to 102 atoms): 1,194 to 3,233 s each on 16 vCPUs (AMD EPYC, Intel Xeon).", "r²SCAN+rVV10 force constants in VASP, 4 runs (97 to 102 atoms): 1,560 to 2,058 s each on 16 vCPUs (AMD EPYC, Intel Xeon).", "r²SCAN+rVV10 elastic constants in VASP, 6 runs (97 to 102 atoms): 2,482 to 4,311 s each on 16 vCPUs (AMD EPYC, Intel Xeon).", "HSE06 levels in VASP, 4 runs (97 to 102 atoms): 191 to 385 s each on 16 vCPUs (AMD EPYC, Intel Xeon).", "r²SCAN optical spectrum in VASP, 4 runs (97 to 102 atoms): 1,555 to 2,298 s each on 16 vCPUs (AMD EPYC, Intel Xeon)."]}